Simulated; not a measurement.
{"series": "Responses to fields and strains: Hf0.5Zr0.5O2 with 1 Ge on cation sites and n uncompensated anion vacancies, in a cell of 32 formula units, stress-free", "what_changes": "the number n", "about": "These values are gathered from the members' own records, and the series may have further members that aren't given here. A pair of members is compared in the methods that have both. The methods disagree on it if two put it in opposite orders, each by more than any stated margin, and it's otherwise too close to tell if one is within that margin. Signs are counted likewise. A percentage is null where the mean size is within the margin. Agreement between methods doesn't show that they're right.", "quantities": [{"quantity": "the polar phase's mean static permittivity", "methods_and_checks": ["DFT, for one domain at 0 K, from structures that the learned potential PET-MAD proposed. Each functional has its own relaxations. Against measurements, the static permittivity of stress-free cells in r²SCAN+rVV10 had errors of −31 to +145% (8 values) in HfO2 and its alloys and −11 to +27% (6 values) in ZrO2 and its alloys."], "members": [{"member": "n = 0 (Zr16Hf15GeO64)", "r²SCAN+rVV10": 23.2, "r²SCAN": 24.1, "PBEsol": 24.5, "LDA": 23.0, "HSE06": 23.3}, {"member": "n = 1 (Zr16Hf15GeO63)", "r²SCAN+rVV10": 23.9, "r²SCAN": 24.2, "PBEsol": 25.7, "LDA": 24.3, "HSE06": 23.1}, {"member": "n = 2 (Zr16Hf15GeO62)", "r²SCAN+rVV10": 23.4, "r²SCAN": 24.1, "PBEsol": 24.8, "LDA": 23.4, "HSE06": 23.2}], "agreement": {"margin": 0.2, "all methods": {"on_each_member's_sign": {"agree": 3, "disagree": 0}, "on_each_pair's_order": {"agree": 0, "disagree": 0, "too_close_to_tell": 3}}, "r²SCAN against r²SCAN+rVV10": {"on_each_member's_sign": {"agree": 3, "disagree": 0}, "on_each_pair's_order": {"agree": 0, "disagree": 0, "too_close_to_tell": 3}, "mean_difference": 0.633, "mean_absolute_difference_as_percent_of_the_mean_size": 2.7, "mean_absolute_difference_in_changes_between_members_as_percent_of_their_mean_size": 85.7}, "PBEsol against r²SCAN+rVV10": {"on_each_member's_sign": {"agree": 3, "disagree": 0}, "on_each_pair's_order": {"agree": 2, "disagree": 0, "too_close_to_tell": 1}, "mean_difference": 1.5, "mean_absolute_difference_as_percent_of_the_mean_size": 6.4, "mean_absolute_difference_in_changes_between_members_as_percent_of_their_mean_size": 71.4}, "LDA against r²SCAN+rVV10": {"on_each_member's_sign": {"agree": 3, "disagree": 0}, "on_each_pair's_order": {"agree": 2, "disagree": 0, "too_close_to_tell": 1}, "mean_difference": 0.0667, "mean_absolute_difference_as_percent_of_the_mean_size": 0.9, "mean_absolute_difference_in_changes_between_members_as_percent_of_their_mean_size": 85.7}, "HSE06 against r²SCAN+rVV10": {"on_each_member's_sign": {"agree": 3, "disagree": 0}, "on_each_pair's_order": {"agree": 0, "disagree": 0, "too_close_to_tell": 3}, "mean_difference": -0.3, "mean_absolute_difference_as_percent_of_the_mean_size": 1.6, "mean_absolute_difference_in_changes_between_members_as_percent_of_their_mean_size": 128.6}}}, {"quantity": "the polar phase's e33, in C/m²", "methods_and_checks": ["DFT, for one domain at 0 K, from structures that the learned potential PET-MAD proposed. Each functional has its own relaxations. Signs are for an axis along the polarisation, as counted from the fluorite structure. This quantity wasn't checked against measurements in HfO2 or ZrO2."], "members": [{"member": "n = 0 (Zr16Hf15GeO64)", "r²SCAN+rVV10": -1.59, "r²SCAN": -1.47, "PBEsol": -1.51, "LDA": -1.67, "HSE06": -1.47}, {"member": "n = 1 (Zr16Hf15GeO63)", "r²SCAN+rVV10": -1.61, "r²SCAN": -1.44, "PBEsol": -1.52, "LDA": -1.63, "HSE06": -1.36}, {"member": "n = 2 (Zr16Hf15GeO62)", "r²SCAN+rVV10": -1.54, "r²SCAN": -1.36, "PBEsol": -1.48, "LDA": -1.71, "HSE06": -1.29}], "agreement": {"margin": 0.015, "all methods": {"on_each_member's_sign": {"agree": 3, "disagree": 0}, "on_each_pair's_order": {"agree": 0, "disagree": 3}}, "r²SCAN against r²SCAN+rVV10": {"on_each_member's_sign": {"agree": 3, "disagree": 0}, "on_each_pair's_order": {"agree": 2, "disagree": 1}, "mean_difference": 0.157, "mean_absolute_difference_as_percent_of_the_mean_size": 9.9, "mean_absolute_difference_in_changes_between_members_as_percent_of_their_mean_size": 85.7}, "PBEsol against r²SCAN+rVV10": {"on_each_member's_sign": {"agree": 3, "disagree": 0}, "on_each_pair's_order": {"agree": 2, "disagree": 0, "too_close_to_tell": 1}, "mean_difference": 0.0767, "mean_absolute_difference_as_percent_of_the_mean_size": 4.9, "mean_absolute_difference_in_changes_between_members_as_percent_of_their_mean_size": 42.9}, "LDA against r²SCAN+rVV10": {"on_each_member's_sign": {"agree": 3, "disagree": 0}, "on_each_pair's_order": {"agree": 0, "disagree": 3}, "mean_difference": -0.09, "mean_absolute_difference_as_percent_of_the_mean_size": 5.7, "mean_absolute_difference_in_changes_between_members_as_percent_of_their_mean_size": 214.3}, "HSE06 against r²SCAN+rVV10": {"on_each_member's_sign": {"agree": 3, "disagree": 0}, "on_each_pair's_order": {"agree": 2, "disagree": 1}, "mean_difference": 0.207, "mean_absolute_difference_as_percent_of_the_mean_size": 13.1, "mean_absolute_difference_in_changes_between_members_as_percent_of_their_mean_size": 185.7}}}, {"quantity": "the polar phase's d33 with its plane clamped, in pm/V", "methods_and_checks": ["DFT, for one domain at 0 K, from structures that the learned potential PET-MAD proposed. Each functional has its own relaxations. Signs are for an axis along the polarisation, as counted from the fluorite structure. This quantity wasn't checked against measurements in HfO2 or ZrO2."], "members": [{"member": "n = 0 (Zr16Hf15GeO64)", "r²SCAN+rVV10": -4.08, "r²SCAN": -3.76, "PBEsol": -4.02, "LDA": -4.3, "HSE06": -3.65}, {"member": "n = 1 (Zr16Hf15GeO63)", "r²SCAN+rVV10": -4.47, "r²SCAN": -3.96, "PBEsol": -4.31, "LDA": -4.44, "HSE06": -3.63}, {"member": "n = 2 (Zr16Hf15GeO62)", "r²SCAN+rVV10": -4.35, "r²SCAN": -3.81, "PBEsol": -4.36, "LDA": -4.92, "HSE06": -3.5}], "agreement": {"margin": 0.05, "all methods": {"on_each_member's_sign": {"agree": 3, "disagree": 0}, "on_each_pair's_order": {"agree": 0, "disagree": 2, "too_close_to_tell": 1}}, "r²SCAN against r²SCAN+rVV10": {"on_each_member's_sign": {"agree": 3, "disagree": 0}, "on_each_pair's_order": {"agree": 2, "disagree": 0, "too_close_to_tell": 1}, "mean_difference": 0.457, "mean_absolute_difference_as_percent_of_the_mean_size": 10.6, "mean_absolute_difference_in_changes_between_members_as_percent_of_their_mean_size": 56.4}, "PBEsol against r²SCAN+rVV10": {"on_each_member's_sign": {"agree": 3, "disagree": 0}, "on_each_pair's_order": {"agree": 2, "disagree": 0, "too_close_to_tell": 1}, "mean_difference": 0.07, "mean_absolute_difference_as_percent_of_the_mean_size": 1.8, "mean_absolute_difference_in_changes_between_members_as_percent_of_their_mean_size": 43.6}, "LDA against r²SCAN+rVV10": {"on_each_member's_sign": {"agree": 3, "disagree": 0}, "on_each_pair's_order": {"agree": 2, "disagree": 1}, "mean_difference": -0.253, "mean_absolute_difference_as_percent_of_the_mean_size": 6.4, "mean_absolute_difference_in_changes_between_members_as_percent_of_their_mean_size": 153.8}, "HSE06 against r²SCAN+rVV10": {"on_each_member's_sign": {"agree": 3, "disagree": 0}, "on_each_pair's_order": {"agree": 1, "disagree": 1, "too_close_to_tell": 1}, "mean_difference": 0.707, "mean_absolute_difference_as_percent_of_the_mean_size": 16.4, "mean_absolute_difference_in_changes_between_members_as_percent_of_their_mean_size": 107.7}}}, {"quantity": "the tetragonal phase's mean static permittivity", "methods_and_checks": ["DFT, for one domain at 0 K, from structures that the learned potential PET-MAD proposed. Each functional has its own relaxations. Against measurements, the static permittivity of stress-free cells in r²SCAN+rVV10 had errors of −31 to +145% (8 values) in HfO2 and its alloys and −11 to +27% (6 values) in ZrO2 and its alloys."], "members": [{"member": "n = 0 (Zr16Hf15GeO64)", "r²SCAN+rVV10": 50.0, "r²SCAN": 64.1, "PBEsol": 51.3, "LDA": 38.0, "HSE06": 53.9}, {"member": "n = 1 (Zr16Hf15GeO63)", "note": "In r²SCAN+rVV10, r²SCAN and HSE06 the tetragonal cell has distorted with the cell's own period, and only 48 to 52% of the Hf and Zr that could have eight bonds keep them. That can halve its permittivity. The other methods are in a less distorted form. The tetragonal phase's atoms moved further after its cell was relaxed, which leaves a stress of 1.3 GPa in r²SCAN+rVV10.", "r²SCAN+rVV10": 35.4, "r²SCAN": 36.8, "PBEsol": 71.8, "LDA": 42.2, "HSE06": 33.6}, {"member": "n = 2 (Zr16Hf15GeO62)", "note": "In r²SCAN and HSE06 the tetragonal cell has distorted with the cell's own period, and only 69% of the Hf and Zr that could have eight bonds keep them. That can halve its permittivity. The other methods are in a less distorted form. The tetragonal phase's ions don't respond linearly to fields of ±1 MV/cm in r²SCAN+rVV10, so its linear values may hold only for much smaller ones.", "r²SCAN+rVV10": 58.8, "r²SCAN": 44.3, "PBEsol": 94.3, "LDA": 43.7, "HSE06": 42.3}], "agreement": {"margin": 0.4, "all methods": {"on_each_member's_sign": {"agree": 3, "disagree": 0}, "on_each_pair's_order": {"agree": 1, "disagree": 2}}, "r²SCAN against r²SCAN+rVV10": {"on_each_member's_sign": {"agree": 3, "disagree": 0}, "on_each_pair's_order": {"agree": 2, "disagree": 1}, "mean_difference": 0.333, "mean_absolute_difference_as_percent_of_the_mean_size": 20.8, "mean_absolute_difference_in_changes_between_members_as_percent_of_their_mean_size": 122.2}, "PBEsol against r²SCAN+rVV10": {"on_each_member's_sign": {"agree": 3, "disagree": 0}, "on_each_pair's_order": {"agree": 2, "disagree": 1}, "mean_difference": 24.4, "mean_absolute_difference_as_percent_of_the_mean_size": 50.8, "mean_absolute_difference_in_changes_between_members_as_percent_of_their_mean_size": 150.0}, "LDA against r²SCAN+rVV10": {"on_each_member's_sign": {"agree": 3, "disagree": 0}, "on_each_pair's_order": {"agree": 2, "disagree": 1}, "mean_difference": -6.77, "mean_absolute_difference_as_percent_of_the_mean_size": 23.5, "mean_absolute_difference_in_changes_between_members_as_percent_of_their_mean_size": 93.6}, "HSE06 against r²SCAN+rVV10": {"on_each_member's_sign": {"agree": 3, "disagree": 0}, "on_each_pair's_order": {"agree": 2, "disagree": 1}, "mean_difference": -4.8, "mean_absolute_difference_as_percent_of_the_mean_size": 15.4, "mean_absolute_difference_in_changes_between_members_as_percent_of_their_mean_size": 87.2}}}, {"quantity": "the monoclinic phase's mean static permittivity", "methods_and_checks": ["DFT, for one domain at 0 K, from structures that the learned potential PET-MAD proposed. Each functional has its own relaxations. Against measurements, the static permittivity of stress-free cells in r²SCAN+rVV10 had errors of −31 to +145% (8 values) in HfO2 and its alloys and −11 to +27% (6 values) in ZrO2 and its alloys."], "members": [{"member": "n = 0 (Zr16Hf15GeO64)", "r²SCAN+rVV10": 18.6, "r²SCAN": 19.0, "PBEsol": 19.5, "LDA": 18.5, "HSE06": 18.3}, {"member": "n = 1 (Zr16Hf15GeO63)", "r²SCAN+rVV10": 18.5, "r²SCAN": 18.9, "PBEsol": 19.6, "LDA": 18.7, "HSE06": 18.1}, {"member": "n = 2 (Zr16Hf15GeO62)", "r²SCAN+rVV10": 18.6, "r²SCAN": 19.0, "PBEsol": 19.6, "LDA": 18.7, "HSE06": 18.4}], "agreement": {"margin": 0.2, "all methods": {"on_each_member's_sign": {"agree": 3, "disagree": 0}, "on_each_pair's_order": {"agree": 0, "disagree": 0, "too_close_to_tell": 3}}, "r²SCAN against r²SCAN+rVV10": {"on_each_member's_sign": {"agree": 3, "disagree": 0}, "on_each_pair's_order": {"agree": 0, "disagree": 0, "too_close_to_tell": 3}, "mean_difference": 0.4, "mean_absolute_difference_as_percent_of_the_mean_size": 2.2, "mean_absolute_difference_in_changes_between_members_as_percent_of_their_mean_size": null}, "PBEsol against r²SCAN+rVV10": {"on_each_member's_sign": {"agree": 3, "disagree": 0}, "on_each_pair's_order": {"agree": 0, "disagree": 0, "too_close_to_tell": 3}, "mean_difference": 1.0, "mean_absolute_difference_as_percent_of_the_mean_size": 5.4, "mean_absolute_difference_in_changes_between_members_as_percent_of_their_mean_size": null}, "LDA against r²SCAN+rVV10": {"on_each_member's_sign": {"agree": 3, "disagree": 0}, "on_each_pair's_order": {"agree": 0, "disagree": 0, "too_close_to_tell": 3}, "mean_difference": 0.0667, "mean_absolute_difference_as_percent_of_the_mean_size": 0.7, "mean_absolute_difference_in_changes_between_members_as_percent_of_their_mean_size": null}, "HSE06 against r²SCAN+rVV10": {"on_each_member's_sign": {"agree": 3, "disagree": 0}, "on_each_pair's_order": {"agree": 0, "disagree": 0, "too_close_to_tell": 3}, "mean_difference": -0.3, "mean_absolute_difference_as_percent_of_the_mean_size": 1.6, "mean_absolute_difference_in_changes_between_members_as_percent_of_their_mean_size": null}}}]}